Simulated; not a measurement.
{"formula": "LaTe", "space_group": "Fm-3m", "property": "surface energy and work function", "of": {"face": "(1 1 1)", "terminations": ["Te, with La at 1.87 Å beneath it as cut", "La, with Te at 1.86 Å beneath it as cut"]}, "method": {"name": "r²SCAN+rVV10 on a slab", "program": "dft", "known_error": "In our r²SCAN tests, work functions were 0.2 eV too low on average and up to 0.7 (37 faces of 16 crystals), and five elements' mean surface energies within 21% of measurement; compounds' are untested."}, "notes": ["The surface stress is rough: in our test on one face of a metal, it went from 0.8 to 1.9 N/m with the mesh and the thickness.", "The cut breaks 16.6 La–Te (3.23 Å) bonds per nm², for the two new faces together.", "The slab's two sides differ, so its energy and stress are their means, and any pair of numbers is in the order of the terminations.", "The slab is bare and stoichiometric. A learned potential (PET-OMat) chose its cut and starting positions, from which r²SCAN+rVV10 relaxed it, with its middle held. A reconstruction may have been missed, and no other thickness was tried.", "The values leave out spin–orbit coupling."], "structure": {"cell": {"a": 6.462}, "sites": [["La", "4a", 0, 0, 0], ["Te", "4b", 0.5, 0.5, 0.5]], "relaxed_in": "r²SCAN+rVV10", "starting_structure": "a measured one from the Crystallography Open Database", "slab": {"atoms": 8, "thickness_A": 14.9, "surface_cell": {"a": 4.57, "b": 4.57, "gamma": 120.0}}}, "values": {"mean_surface_energy_J_per_m2": 1.2, "work_function_eV": [5.15, 3.26], "mean_tensile_surface_stress_averaged_over_directions_N_per_m": 0.3, "outer_atoms_move_out_from_slab_middle_A": [{"Te": -0.02}, {"La": -0.14}]}, "ground_state": {"method": "r²SCAN+rVV10", "program": "dft", "energy_above_hull_meV_per_atom": 0, "magnetic_order": "none"}, "notes_on_the_results": {"notes": ["Another cut of this face gives 1.17 J/m².", "Another cut of this face gives 1.07 J/m²."]}, "run_times": {"this_property": ["The learned potential PET-OMat, first guess at the structure, which DFT may not use (2 atoms): 12 s on 4 vCPUs (AMD EPYC).", "The learned potential PET-OMat, screening and relaxations of candidate slabs, 3 runs (at most 112 atoms): from 23 s (1 face) to 39 s (8 faces) on 16 vCPUs, summing to 85 s.", "r²SCAN+rVV10 relaxation in a fixed cell (10 atoms, 64 k-points, cell with vacuum, 4 steps): 39 s on 4 vCPUs (Intel Xeon Platinum 8488C).", "r²SCAN+rVV10 relaxation in a fixed cell, 5 runs (cell with vacuum): from 10 s (8 atoms, 64 k-points, 5 steps) to 45 s (28 atoms, 24 k-points, 4 steps) on 16 vCPUs, summing to 2.1 min.", "r²SCAN+rVV10 single point, 7 runs: from 25 s (2 atoms, 2,592 k-points) to 1.8 min (4 atoms, 1,566 k-points) on 4 vCPUs (Intel Xeon), summing to 6.3 min.", "r²SCAN+rVV10 single point, 4 runs (cell with vacuum): from 13 s (14 atoms, 108 k-points) to 45 s (28 atoms, 54 k-points) on 16 vCPUs, summing to 1.7 min.", "Together these used 1.9 vCPU-hours.", "These runs were for 6 cuts of its faces together."]}}